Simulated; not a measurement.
{"formula": "CoRu3Ga4", "space_group": "P4/mmm", "property": "orbital make-up of the electronic states", "method": {"name": "r²SCAN, with Löwdin's projections of the states", "program": "our DFT code", "known_error": "In our tests on 61 crystals, our DFT code and VASP agreed within 0.05 eV on a centre and 1 point on a share nine times in ten, but another choice of orbitals often changes a share by 10 to 60% of itself, and typically moves a centre by 0.1 eV, or by 0.3 for an early metal's d and 0.7 for a metal's p."}, "notes": ["Our DFT code projects the states on free atoms' orbitals, made orthogonal by Löwdin's method, and our own script averages over energy, so counts and shares are approximate.", "A shell's centre is the mean energy of the middle 80% of its filled states, over all its element's atoms, and its marks are the means around their 10% and 90% points. Its count includes its share of the bonds, so a formally empty shell has one too.", "Energies are from the Fermi level, and states are counted down to −12 eV, or −17 for Ga 4s and Ga 4p. A shell may have gaps between its marks, so its centre is a mean and needn't be a level. Weight in a distant band can pull a mark far out, and the centre too.", "Densities of states are of both spins, and are converged to about 5%, except beside narrow peaks and in dips. Those at the Fermi level are averaged over about 0.1 eV, so beside a steep edge they take in its tail.", "The rest of the states lies in shells that aren't named, such as most elements' outer s, or in no orbital, as between the atoms. Most metals' empty p shells aren't projected on, so their neighbours' counts and shares take in part of that weight.", "The remaining notes are on the crystal's structure and ground state.", "r²SCAN puts the magnetic metals Cr, Fe and Co too low in energy beside many of their compounds, so one that has been made can seem unstable, most of all where that element is among its competing phases.", "r²SCAN can give a metal moments that are too large, or that the real one lacks, and can choose the wrong order."], "caution": "The crystal's structure or ground state is in some doubt; see the notes after the results.", "values": {"filled_shells": {"Co 3d": {"electrons_per_atom": 8.0, "centre_eV": -1.65, "lower_mark_eV": -3.6, "upper_mark_eV": -0.5}, "Ru 4d": {"electrons_per_atom": 7.5, "centre_eV": -2.1, "lower_mark_eV": -5.1, "upper_mark_eV": -0.4}, "Ga 4s": {"electrons_per_atom": 1.0, "centre_eV": -7.54, "lower_mark_eV": -9.9, "upper_mark_eV": -4.7}, "Ga 4p": {"electrons_per_atom": 2.1, "centre_eV": -4.13, "lower_mark_eV": -8.3, "upper_mark_eV": -1.3}}, "states_at_the_fermi_level_per_eV_per_atom": 0.75, "mean_states_per_eV_per_atom_in_ranges_from_the_fermi_level": {"−1.5 to 0 eV": 1.22, "−0.3 to 0 eV": 0.87, "0 to 0.3 eV": 0.49, "0 to 1.5 eV": 0.32}, "shares_at_the_fermi_level_percent": {"Ru 4d": 77, "Co 3d": 11, "Ga 4p": 8, "Ga 4s": 1, "the rest": 3}, "states_at_the_fermi_level_per_eV_per_atom_of_its_element": {"Co 3d": 0.68, "Ru 4d": 1.54, "Ga 4s": 0.008, "Ga 4p": 0.12}}, "structure": {"cell": {"a": 2.976, "c": 11.815}, "sites": [["Co", "1a", 0, 0, 0], ["Ru", "1b", 0, 0, 0.5], ["Ru", "2g", 0, 0, 0.2427], ["Ga", "2h", 0.5, 0.5, 0.1177], ["Ga", "2h", 0.5, 0.5, 0.372]], "relaxed_in": "r²SCAN", "starting_structure": "a calculated one from the Alexandria database"}, "ground_state": {"method": "r²SCAN", "program": "our DFT code", "energy_above_hull_meV_per_atom": 43, "magnetic_order": "antiferromagnetic"}, "notes_on_the_results": {"notes": ["Within 1.5 eV of the Fermi level the density of states, per eV and atom and averaged over about 0.1 eV, is highest (1.48) at −0.65 eV. It stays above half of that from −2.12 to +0.03 eV, which reaches beyond those 1.5 eV. Within 1.5 eV of the Fermi level it is lowest (0.24) at +1.25 eV.", "The remaining notes are on the crystal's structure and ground state.", "In its magnetic order, a distortion strains the crystal by up to 0.5%, which is averaged out in the structure that is given."]}, "run_times": {"this_property": ["Our DFT code, r²SCAN single point with density of states (16 atoms, 216 k-points, 1,452-point k-mesh for the density of states, spin-polarised): 2.2 min on 16 vCPUs (AMD EPYC)."]}}